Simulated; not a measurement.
{"formula": "BaSr2MnBr8", "space_group": "P2/m", "property": "magnetic ground state among collinear orders", "method": {"name": "r²SCAN+U+rVV10 (U = 1.7 eV on Mn)", "program": "dft", "known_error": "On oxides and halides with a U in our tests, it told rightly whether a magnet has a net moment or is an antiferromagnet in 158 of 184, missed measured ordered moments by 0.3 μB on average, and gave an order to 10 of 11 that really have none. Its competing phases and elements may have used any of our builds. Put on one zero, their energies agreed within 0.13 meV per atom in nine of ten, but about one magnetic run in fifty ended in another state."}, "notes": ["The moments are spins alone, and a site's is that within a sphere whose radius is about 0.4 of its atom's shortest bond.", "In our tests on five chlorides and bromides, the gap in r²SCAN with a U was up to 1.5 eV too narrow."], "caution": "Some of these results are doubtful; see the notes after them.", "structure": {"cell": {"a": 6.745, "b": 9.088, "c": 6.912, "beta": 90.21}, "sites": [["Ba", "1a", 0, 0, 0], ["Sr", "2l", 0.5, 0.2648, 0.5], ["Mn", "1b", 0, 0.5, 0], ["Br", "2m", 0.2558, 0, 0.6199], ["Br", "2n", 0.2316, 0.5, 0.6708], ["Br", "4o", 0.2378, 0.2866, 0.1423]], "relaxed_in": "r²SCAN+U+rVV10 (U = 1.7 eV on Mn)", "starting_structure": "a calculated one from the Alexandria database"}, "values": {"magnetic_order": "ferromagnetic", "kind_of_order_is_decided_in_this_method": false, "net_moment_μB_per_formula_unit": 5.0, "magnetisation_T": 0.14, "site_moments_μB": {"Mn": 4.58}, "list_of_orders": [{"order": "spins opposed in all of the Mn–Mn pairs at 6.74 Å, none at 6.91 Å and all at 9.09 Å", "energy_meV_per_magnetic_atom": -0.3}, {"order": "spins opposed in all of the Mn–Mn pairs at 6.74 Å, none at 6.91 Å and none at 9.09 Å", "energy_meV_per_magnetic_atom": -0.2}, {"order": "spins opposed in none of the Mn–Mn pairs at 6.74 Å, all at 6.91 Å and all at 9.09 Å", "energy_meV_per_magnetic_atom": -0.2}, {"order": "spins opposed in none of the Mn–Mn pairs at 6.74 Å, all at 6.91 Å and none at 9.09 Å", "energy_meV_per_magnetic_atom": -0.1}, {"order": "parallel spins", "energy_meV_per_magnetic_atom": 0}]}, "ground_state": {"method": "r²SCAN+U+rVV10", "program": "dft", "energy_above_hull_meV_per_atom": 91}, "notes_on_the_results": {"notes": ["By their coarse meshes of k-points, the list's energies can be several meV off.", "The lowest orders that were compared lie within 1 meV per magnetic atom of each other, so in this method the crystal would order only below about 10 K, if at all, unless other pairs of spins couple more strongly.", "The magnetic order is undecided, since the lowest states are too close to rank with confidence. One of them has opposed spins and no net moment, and the values are for another.", "No state is clearly lower than this one, of those found from eight collinear starts. The list's distances and energies, per Mn, are from rougher runs with fewer k-points, on the structure relaxed from parallel spins. With the full k-points, and relaxed only where that promised a gain, the best other state lies 0.3 meV per Mn lower. That is so slight that parallel spins are shown by convention. The gap depends on the order: in r²SCAN+U+rVV10 and on the same k-points, another state, with opposed spins and no net moment, has a gap that is 0.27 eV wider. The list leaves out further states, from −0.1 up."]}}